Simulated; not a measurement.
{"material": "amorphous Ga₀.₇Sc₀.₃O₁.₅ on GaN", "family": "amorphous insulators on GaN and silicon carbide", "design": {"channel": "GaN", "host": "Ga", "guest": "Sc", "share": 0.3, "nitrogen": 0}, "what": "one cell of amorphous Ga₀.₇Sc₀.₃O₁.₅", "formula": "Ga32Sc14O69", "method": "Quenched from the melt with the learned potential PET-MAD, which also gave the vibrations, and relaxed with its cell in r²SCAN (our DFT code). The gap with vibrations is from one snapshot, so its difference from the gap at rest is noisy. A gap is at Γ. It passes over one filled level for every 20 anions, and up to as many empty ones that are spread over fewer than ten atoms. The optical permittivity is from r²SCAN in VASP.", "check_against_measurements": {"summary": "Barriers for holes were compared with 18 photoemission values from three groups, mostly of simple oxides on GaN. A change of insulator within one group's values was 0.63 eV off, against 1.03 eV for predicting no change, but among the metal oxides alone it was hardly better than predicting no change. Barriers for electrons failed the same check (1.6 eV off, no better than no change), and oxynitrides, the interface's own dipole and the other properties are unchecked.", "properties": {"barrier for holes": {"bar": "missed, with an error in a change of 0.63 eV, where 0.5 was allowed and predicting no change gives 1.03", "least_change_taken_as_resolved": "0.65 eV"}}, "failed": {"barrier for electrons": "an error in a change of 1.63 eV, against a bar of 0.50 and 1.60 for predicting no change"}}, "known_limit": "Against 12 measured cases on GaN and SiC, ten of this method's conduction edges were within about 0.8 eV, as often high as low. MgO's was about 3 eV too low, and that of an oxide of Al and Ti 1.5 eV too high. So a change in the barrier for electrons between insulators was no better than predicting none.", "caveats": ["By our own rule, a cell is partly crystallised if its cations' strongest Bragg peak is over half a perfect crystal's. Glassy ones have 0.15 to 0.4 of it, and some lie between.", "The hybrid's gaps of these glasses can miss those of real films by about 2 eV either way. Silica's is 9.9 eV against a measured 8.9 (Afanas'ev and Stesmans, 2000), and MgO's barriers on GaN are 2.3 eV for holes and 0.1 for electrons, against a measured 1.2 and 2.8 (Supardan and colleagues, 2019)."], "quench_ps": 14.4, "partly_crystallised": false, "density_g_cm3": 4.586, "optical_permittivity_zz": 3.665, "gap_ev": {"r2scan": 3.04, "hse06": 4.123, "dielectric_dependent_pbe0": 5.081, "dielectric_dependent_pbe0_with_vibrations": 4.756}, "cations": {"Ga": {"anions_around": 4.344, "median_bond_angstrom": 1.877}, "Sc": {"anions_around": 6.0, "median_bond_angstrom": 2.121}}, "largest_force_left_ev_angstrom": 0.04, "structure_from_learned_potential": {"lattice_angstrom": [[11.294, 0.0, 0.0], [0.0, 11.294, 0.0], [0.0, 0.0, 11.294]], "sites_fractional": [["O", 0.0288, 0.2767, 0.8463], ["O", 0.3208, 0.6493, 0.9911], ["O", 0.6327, 0.0173, 0.8143], ["O", 0.4622, 0.2554, 0.0275], ["Ga", 0.4499, 0.9814, 0.4925], ["O", 0.5703, 0.7806, 0.7585], ["O", 0.291, 0.0657, 0.8451], ["Ga", 0.9181, 0.9152, 0.3944], ["Sc", 0.6747, 0.4179, 0.2609], ["Ga", 0.3613, 0.2564, 0.6364], ["O", 0.6443, 0.0733, 0.0751], ["Ga", 0.8682, 0.2592, 0.8888], ["Ga", 0.5423, 0.745, 0.6038], ["O", 0.9934, 0.6752, 0.3287], ["Ga", 0.5448, 0.6324, 0.2598], ["O", 0.0132, 0.7439, 0.0637], ["Ga", 0.8743, 0.3122, 0.1524], ["Sc", 0.9689, 0.8224, 0.6754], ["Ga", 0.0949, 0.2851, 0.6979], ["Ga", 0.2922, 0.01, 0.998], ["O", 0.8599, 0.1084, 0.9607], ["O", 0.22, 0.8173, 0.2271], ["O", 0.2668, 0.1275, 0.5877], ["O", 0.0192, 0.8098, 0.8437], ["Ga", 0.9699, 0.5488, 0.7299], ["Ga", 0.4232, 0.2952, 0.184], ["O", 0.0403, 0.2849, 0.1386], ["O", 0.069, 0.6658, 0.6244], ["O", 0.5341, 0.7948, 0.2231], ["O", 0.4267, 0.3489, 0.5206], ["O", 0.8457, 0.0555, 0.4568], ["Ga", 0.2657, 0.9995, 0.6994], ["O", 0.6262, 0.0198, 0.3149], ["Sc", 0.158, 0.7125, 0.9073], ["Sc", 0.056, 0.5775, 0.4545], ["O", 0.4211, 0.9542, 0.6595], ["Sc", 0.7118, 0.4932, 0.9998], ["Ga", 0.1136, 0.1413, 0.1665], ["O", 0.6126, 0.5698, 0.8684], ["O", 0.2317, 0.1496, 0.0534], ["O", 0.5506, 0.8512, 0.4813], ["O", 0.4872, 0.587, 0.4211], ["O", 0.0605, 0.5578, 0.8689], ["O", 0.6765, 0.27, 0.3774], ["Ga", 0.885, 0.1246, 0.6033], ["Sc", 0.1337, 0.3672, 0.2853], ["O", 0.4069, 0.9715, 0.1083], ["O", 0.1566, 0.8938, 0.6449], ["O", 0.4986, 0.7969, 0.97], ["O", 0.8274, 0.8991, 0.259], ["Sc", 0.4499, 0.6683, 0.8469], ["Sc", 0.3171, 0.2515, 0.9054], ["Ga", 0.5242, 0.0486, 0.1875], ["Sc", 0.0684, 0.4094, 0.973], ["O", 0.0775, 0.9521, 0.4144], ["Sc", 0.274, 0.5172, 0.1014], ["O", 0.8257, 0.6261, 0.023], ["O", 0.3107, 0.9832, 0.4134], ["O", 0.2562, 0.7274, 0.4702], ["O", 0.208, 0.4999, 0.3948], ["Ga", 0.2125, 0.8599, 0.3801], ["Ga", 0.8895, 0.7403, 0.9253], ["O", 0.2206, 0.8657, 0.0037], ["Ga", 0.5248, 0.0768, 0.7075], ["O", 0.0989, 0.5136, 0.1328], ["O", 0.4474, 0.1636, 0.2792], ["O", 0.827, 0.4528, 0.7602], ["O", 0.7051, 0.6646, 0.337], ["O", 0.6744, 0.65, 0.5887], ["O", 0.8106, 0.2776, 0.5629], ["O", 0.6214, 0.435, 0.6525], ["O", 0.0438, 0.1716, 0.5834], ["O", 0.691, 0.3063, 0.8835], ["Ga", 0.2189, 0.7375, 0.6337], ["Ga", 0.711, 0.5764, 0.7348], ["Ga", 0.329, 0.5995, 0.3795], ["Ga", 0.7918, 0.6653, 0.4744], ["O", 0.2491, 0.3121, 0.7388], ["O", 0.5264, 0.1223, 0.5351], ["Ga", 0.6174, 0.8661, 0.8886], ["Sc", 0.834, 0.0168, 0.1135], ["O", 0.0049, 0.4013, 0.3934], ["Ga", 0.1028, 0.8616, 0.1236], ["O", 0.2861, 0.3701, 0.1976], ["Ga", 0.9149, 0.3873, 0.5218], ["O", 0.8082, 0.179, 0.7479], ["O", 0.4384, 0.62, 0.6486], ["O", 0.8872, 0.98, 0.6961], ["Ga", 0.7481, 0.1301, 0.3496], ["Sc", 0.6613, 0.8442, 0.3283], ["O", 0.0274, 0.0039, 0.1422], ["Ga", 0.5026, 0.4953, 0.5619], ["O", 0.247, 0.3992, 0.9655], ["O", 0.8541, 0.6796, 0.7604], ["Sc", 0.3819, 0.7866, 0.1103], ["O", 0.4612, 0.215, 0.7611], ["O", 0.2817, 0.7257, 0.7793], ["O", 0.8832, 0.5478, 0.5299], ["O", 0.8836, 0.3814, 0.9988], ["Ga", 0.6229, 0.2219, 0.0057], ["O", 0.8458, 0.159, 0.2189], ["O", 0.6951, 0.3213, 0.1162], ["O", 0.7798, 0.8777, 0.9328], ["Ga", 0.7264, 0.3253, 0.7076], ["Ga", 0.1569, 0.0984, 0.4639], ["Ga", 0.516, 0.2529, 0.41], ["O", 0.0359, 0.4233, 0.6346], ["O", 0.6075, 0.5396, 0.1424], ["O", 0.3729, 0.6259, 0.2223], ["Sc", 0.9452, 0.6074, 0.1745], ["O", 0.5024, 0.3846, 0.2959], ["O", 0.8477, 0.4576, 0.226], ["O", 0.1521, 0.1834, 0.3247], ["O", 0.8678, 0.8077, 0.5072], ["Ga", 0.8033, 0.022, 0.8303]]}, "structure_after_r2scan": {"lattice_angstrom": [[11.196, -0.174, -0.033], [-0.174, 11.485, -0.058], [-0.033, -0.058, 11.167]], "sites_fractional": [["O", 0.0281, 0.2794, 0.847], ["O", 0.3169, 0.6498, 0.9886], ["O", 0.6341, 0.013, 0.8148], ["O", 0.4594, 0.2584, 0.0286], ["Ga", 0.4672, 0.977, 0.4912], ["O", 0.5729, 0.7765, 0.7541], ["O", 0.2841, 0.0668, 0.8438], ["Ga", 0.9208, 0.9233, 0.4001], ["Sc", 0.6752, 0.4193, 0.2615], ["Ga", 0.3624, 0.2495, 0.6371], ["O", 0.641, 0.075, 0.0762], ["Ga", 0.867, 0.2566, 0.8899], ["Ga", 0.5519, 0.7346, 0.5967], ["O", 0.9666, 0.6593, 0.3453], ["Ga", 0.5471, 0.6317, 0.2541], ["O", 0.0017, 0.7472, 0.0724], ["Ga", 0.8714, 0.3096, 0.1531], ["Sc", 0.9675, 0.8244, 0.6788], ["Ga", 0.0956, 0.2956, 0.6999], ["Ga", 0.2887, 0.0105, 0.9972], ["O", 0.8622, 0.1101, 0.964], ["O", 0.2105, 0.8141, 0.23], ["O", 0.2665, 0.1225, 0.5785], ["O", 0.0198, 0.8086, 0.8482], ["Ga", 0.9652, 0.552, 0.7316], ["Ga", 0.4223, 0.2968, 0.1877], ["O", 0.0394, 0.2857, 0.1362], ["O", 0.0664, 0.6676, 0.6264], ["O", 0.5381, 0.7919, 0.2179], ["O", 0.4257, 0.3412, 0.5202], ["O", 0.8472, 0.0592, 0.4595], ["Ga", 0.2666, 0.0008, 0.6949], ["O", 0.6253, 0.0166, 0.3175], ["Sc", 0.161, 0.7131, 0.9038], ["Sc", 0.0562, 0.5694, 0.4641], ["O", 0.422, 0.9576, 0.6583], ["Sc", 0.7079, 0.4871, 0.9916], ["Ga", 0.1107, 0.1454, 0.1649], ["O", 0.6094, 0.5655, 0.8616], ["O", 0.2325, 0.1489, 0.0548], ["O", 0.5627, 0.8484, 0.4838], ["O", 0.4866, 0.5895, 0.4189], ["O", 0.0596, 0.5598, 0.8712], ["O", 0.6816, 0.2693, 0.3747], ["Ga", 0.8809, 0.1267, 0.6097], ["Sc", 0.1322, 0.3725, 0.2837], ["O", 0.4046, 0.9701, 0.1066], ["O", 0.1538, 0.8932, 0.6445], ["O", 0.497, 0.7945, 0.9666], ["O", 0.8306, 0.9035, 0.2619], ["Sc", 0.4503, 0.6651, 0.8413], ["Sc", 0.3135, 0.2508, 0.9088], ["Ga", 0.5208, 0.0481, 0.1914], ["Sc", 0.0656, 0.4131, 0.9737], ["O", 0.0842, 0.9625, 0.4146], ["Sc", 0.2767, 0.5178, 0.0998], ["O", 0.8228, 0.6194, 0.0221], ["O", 0.3416, 0.9751, 0.3935], ["O", 0.2571, 0.7356, 0.4692], ["O", 0.2077, 0.5071, 0.3952], ["Ga", 0.2209, 0.8712, 0.3804], ["Ga", 0.8874, 0.74, 0.9309], ["O", 0.2183, 0.8649, 0.0033], ["Ga", 0.53, 0.0778, 0.7085], ["O", 0.0992, 0.5151, 0.136], ["O", 0.4494, 0.166, 0.2782], ["O", 0.8228, 0.4542, 0.7658], ["O", 0.7076, 0.665, 0.3284], ["O", 0.6849, 0.6482, 0.5784], ["O", 0.8066, 0.2757, 0.5698], ["O", 0.6224, 0.4335, 0.6437], ["O", 0.04, 0.1811, 0.5861], ["O", 0.6854, 0.3043, 0.8828], ["Ga", 0.217, 0.7434, 0.6312], ["Ga", 0.7105, 0.5752, 0.7265], ["Ga", 0.328, 0.6112, 0.3796], ["Ga", 0.8115, 0.6634, 0.4586], ["O", 0.2528, 0.3107, 0.7373], ["O", 0.5402, 0.1209, 0.5376], ["Ga", 0.6169, 0.8643, 0.8855], ["Sc", 0.8328, 0.0166, 0.1143], ["O", 0.0054, 0.3962, 0.399], ["Ga", 0.0992, 0.865, 0.1238], ["O", 0.288, 0.3741, 0.1988], ["Ga", 0.9094, 0.3859, 0.5249], ["O", 0.8022, 0.1755, 0.7518], ["O", 0.4423, 0.6125, 0.6467], ["O", 0.8923, 0.9826, 0.6997], ["Ga", 0.748, 0.1302, 0.3511], ["Sc", 0.6653, 0.842, 0.3281], ["O", 0.0269, 0.0059, 0.1391], ["Ga", 0.4995, 0.4902, 0.5552], ["O", 0.2444, 0.3974, 0.9653], ["O", 0.8526, 0.6797, 0.7634], ["Sc", 0.3816, 0.7881, 0.1082], ["O", 0.4629, 0.2107, 0.7621], ["O", 0.2843, 0.7271, 0.7749], ["O", 0.8792, 0.5423, 0.5374], ["O", 0.8813, 0.3793, 0.999], ["Ga", 0.6183, 0.2192, 0.007], ["O", 0.8468, 0.1584, 0.2199], ["O", 0.6937, 0.3193, 0.1175], ["O", 0.7806, 0.8777, 0.9359], ["Ga", 0.72, 0.326, 0.7109], ["Ga", 0.141, 0.1141, 0.4664], ["Ga", 0.5205, 0.2503, 0.4126], ["O", 0.0366, 0.4292, 0.6369], ["O", 0.6021, 0.5314, 0.139], ["O", 0.3717, 0.6306, 0.2207], ["Sc", 0.9409, 0.6042, 0.1755], ["O", 0.5056, 0.383, 0.3037], ["O", 0.8511, 0.4536, 0.2278], ["O", 0.1494, 0.1911, 0.3247], ["O", 0.872, 0.8119, 0.5081], ["Ga", 0.8051, 0.0206, 0.8335]]}, "run_times": ["r²SCAN and HSE06 on the channel's crystal in our DFT code (4 atoms): 11 s on 16 vCPUs (Intel Xeon).", "melt, quench and vibrations of the glass with PET-MAD, 6 runs (115 atoms): 1,073 to 2,518 s each on 4 vCPUs (AMD EPYC, Intel Xeon).", "r²SCAN relaxation of the glass in our DFT code, 6 runs (115 atoms): 68 to 419 s each on 16 vCPUs (AMD EPYC, Intel Xeon).", "levels of the glass in our DFT code, once with HSE06 and twice with dielectric-dependent PBE0, 6 runs (115 atoms): 384 to 700 s each on 16 vCPUs (AMD EPYC, Intel Xeon).", "melt and quench of the insulator on the channel with PET-MAD, 10 runs (302 atoms): 812 to 4,090 s each on 16 vCPUs (AMD EPYC, Intel Xeon).", "r²SCAN relaxation of the stack in our DFT code, 10 runs (392 atoms): 371 to 760 s each on 16 vCPUs (AMD EPYC)."]}